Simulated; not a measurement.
{"formula": "VN", "space_group": "Fm-3m", "property": "core-level shift in X-ray photoemission", "of": {"line": "N 1s", "reference": "TiN, in space group 225"}, "method": {"name": "r²SCAN without spin–orbit coupling, with a core electron lifted to the Fermi level on one atom in a supercell of 64 atoms, and the valence electrons relaxed (ΔSCF). Our own script subtracts the reference crystal's result", "program": "VASP 6.6.1", "known_error": "Our only tests on magnets were ten lines of Fe, Co, Ni, NiO, Co₃Sn₂S₂, CuBi₂O₄ and VN (to which r²SCAN gives moments), of which divalent Cu's lay 1.5 eV below the measured one, and the others from 0.7 below to 0.4 above, while in ionic oxides without moments most lines were about 1 eV too high."}, "notes": ["The spins were started in the crystal's antiferromagnetic order. The reference, TiN, is calculated with no moments allowed, so any shift includes what the moments themselves do.", "A positive shift is a higher binding energy than the reference's. The initial-state part is from the level's depth in the ground state, and the screening part is positive where the hole is screened less well than in the reference. Satellites, vibrations and surfaces are left out.", "The level's depth is from the crystal's own cell, and the screening part from two runs of the supercell with the same settings, with the hole and without. There the hole's atom is a species of its own, and the others may have softer PAW files.", "The reference was calculated at its measured structure.", "The remaining notes are on the crystal's structure and ground state.", "A real form can lie above another if it is made at high pressure or temperature. DFT can also misrank two forms, as r²SCAN puts rutile above anatase, and hcp Co above bcc.", "r²SCAN can give a metal moments that are too large, or that the real one lacks, and can choose the wrong order."], "caution": "The crystal's structure or ground state is in some doubt; see the notes after the results.", "structure": {"cell": {"a": 4.148}, "sites": [["V", "4a", 0, 0, 0], ["N", "4b", 0.5, 0.5, 0.5]], "relaxed_in": "r²SCAN", "starting_structure": "a measured one from the Crystallography Open Database"}, "values": {"binding_energy_from_the_fermi_level_eV": 396.78, "binding_energy_shift_eV": -0.39, "initial_state_part_eV": -0.14, "screening_part_eV": -0.25, "counted_from": "the Fermi level", "reference_counted_from": "the Fermi level"}, "ground_state": {"method": "r²SCAN", "program": "our DFT code", "energy_above_hull_meV_per_atom": 132, "magnetic_order": "antiferromagnetic"}, "notes_on_the_results": {"notes": ["The remaining notes are on the crystal's structure and ground state.", "The crystal lies 132 meV per atom above another structure of this formula, one from the Materials Project in space group P-6m2.", "In its magnetic order, a distortion strains the crystal by up to 2.0%, which is averaged out in the structure that is given."]}, "run_times": {"this_property": ["VASP, r²SCAN ground state with its core levels, 2 runs: 46 s (2 atoms, 22×22×22 k-mesh) and 2.5 min (4 atoms, 5,632 k-points, spin-polarised) on 16 vCPUs (AMD EPYC).", "VASP, r²SCAN ΔSCF core-level binding energy from a ground state and a core-hole run, 2 runs: 6.1 min (54 atoms, 4×4×4 k-mesh) and 38 min (64 atoms, 45 k-points, spin-polarised) on 16 vCPUs.", "Together these used 13 vCPU-hours.", "Its runs, timed or not, include those on its reference."]}}